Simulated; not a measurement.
{"formula": "Sr3Pd4In7", "space_group": "C2/m", "property": "plasma frequency and Fermi velocity", "method": {"name": "r²SCAN", "program": "The DFT code and BoltzTraP2 26.3.1", "known_error": "In our tests on 28 metals, its plasma frequencies missed the measured ones by 13% in the median and were mostly too high, most of all in the magnets Fe and FeSn, at 1.7 and 2.6 times the measured."}, "notes": ["BoltzTraP2 interpolated the bands from 10500 irreducible k-points. The sums over the Fermi surface are at 300 K, without spin–orbit coupling. The plasma frequency is Drude's, unscreened. All electrons are taken to have one mean free path λ, which isn't calculated. Correlations that make electrons heavier are left out."], "structure": {"cell": {"a": 16.942, "b": 4.604, "c": 10.163, "beta": 122.97}, "sites": [["Sr", "2a", 0, 0, 0], ["Sr", "4i", 0.3075, 0, 0.3009], ["Pd", "4i", 0.1187, 0, 0.8382], ["Pd", "4i", 0.3368, 0, 0.716], ["In", "2c", 0, 0, 0.5], ["In", "4i", 0.158, 0, 0.4257], ["In", "4i", 0.3176, 0, 0.9715], ["In", "4i", 0.4972, 0, 0.7142]], "relaxed_in": "r²SCAN", "starting_structure": "a calculated one from the Alexandria database"}, "values": {"plasma_frequency_eV": 3.67, "rms_fermi_velocity_1e5_m_per_s": 5.73, "resistivity_times_mean_free_path_1e-16_ohm_m2": 22.3, "lowest_plasma_frequency_eV": 2.93, "highest_plasma_frequency_eV": 4.65, "resistivity_times_mean_free_path_along_best_axis_1e-16_ohm_m2": 14.2, "resistivity_times_mean_free_path_along_worst_axis_1e-16_ohm_m2": 33.0}, "ground_state": {"method": "r²SCAN", "program": "dft", "energy_above_hull_meV_per_atom": 29, "magnetic_order": "none"}, "notes_on_the_results": {"notes": ["The plasma frequency is 4.65 eV along b, 3.21 at 12° from the normal to the bc plane and 2.93 at 12° from c, with a root mean square of 3.67. On their own k-mesh, these sums have 0.37 states per eV and atom at the Fermi level.", "The resistivity times λ is 14.2 × 10⁻¹⁶ Ω m² along b, 29.6 at 15° from the normal to the bc plane and 33.0 at 15° from c, with a harmonic mean of 22.3."]}, "run_times": {"this_property": ["r²SCAN single point with band energies, 23 runs (14 atoms, 135 k-points): from 19 s (bands at 69 k-points) to 82 s (bands at 1,166 k-points) on 16 vCPUs (AMD EPYC), summing to 22 min.", "BoltzTraP2, band interpolation and Boltzmann transport, 4 runs (14 atoms, 9 bands): from 4 s (69 irreducible k-points) to 13 s (1,403 irreducible k-points) on 4 vCPUs (AMD EPYC), summing to 27 s.", "BoltzTraP2, band interpolation and Boltzmann transport, 2 runs (14 atoms, 9 bands): 36 s (3,719 irreducible k-points) and 5.1 min (10,500 irreducible k-points) on 32 vCPUs.", "Together these used 9.0 vCPU-hours."]}}